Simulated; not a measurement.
{"step": "CCN* → C2* + N*", "face": "Al₃Sc(111)", "about": "Part of a survey of atoms and small clusters of C, B, Si and P, some with N or O, which a precursor or co-reactant might leave in the thermal atomic layer deposition of Al3Sc on itself. The slab was cut from the crystal at rev-vdW-DF2's lattice (a = 4.094 Å), and is 7.3 Å thick, with its lowest 50% of atoms held and Al and Sc outermost. In rev-vdW-DF2 it had the lowest surface energy of 9 endings of 5 low-index faces that aren't polar, each in its smallest cell, at chemical potentials midway between those of the film's equilibria with its two neighbouring solids. In rev-vdW-DF2's tests of this slab with Cl, CO and an adatom, a finer k-mesh than the energies' moved an energy of adsorption by up to 0.03 eV (2.3%), a wider cell (where the site was the same) by 0.04 eV (2.8%), and more held layers by 0.11 eV (7.6%), where the percentages are of those energies' mean size.", "method": "Plane-wave PAW DFT in our DFT code. rev-vdW-DF2 made the structures and vibrations, from starts that learned potentials proposed, and r²SCAN+rVV10, optB88-vdW and RPBE are single points on those structures. optB88-vdW is close kin to rev-vdW-DF2, so their agreement shows little, and RPBE has no dispersion, so it binds large fragments too weakly. A star marks what is adsorbed. Each fragment is alone in its cell on a clean face, where a film that grows is crowded and rough. Energies are electronic, with no zero-point energy unless they say so. The slab is Al48Sc16, with its lowest 32 atoms held, in a cell of 1.16 nm² by 22.5 Å, with a dipole correction. Its k-mesh is 2×2 shifted for structures and 3×3 shifted for energies, which are extrapolated from a Gaussian smearing of 0.2 eV. Each energy had a search for lower electronic states. rev-vdW-DF2's also tested for a magnet, and the other methods have spin only where it found one. Wavenumbers are with the slab held still, so by the reduced mass the stretch of a bond to one of its atoms is too low, by up to about half where that atom is much the lighter. Reactants and products are each at their lowest found, and apart, from runs that aren't among those timed here. Atoms count as bonded within 1.22 times the sum of their covalent radii plus 0.1 Å, and hollows of different stacking aren't told apart.", "search": "The learned potential PET-MAD began 18 scans and 40 guesses with the bonds half made, and refined the lowest, which it also tried at 24 other places. Another learned potential climbed from 32 copies of the lowest tops. DFT tried 2 of the lowest paths, and a lower one may exist. Moves between sites and conformers are taken to be faster than the step. One calculator jumped between all these structures, which is the likely cause of any warning on its trajectory's energy.", "known_errors": ["Against 15 barriers of small molecules on Ru, Rh, Ir and NiAl, derived from measurements (three are those of functionals that match molecular beams, one of them RPBE), the mean absolute error was 0.41 eV (46% of the mean size) in rev-vdW-DF2, 0.50 (55%) in r²SCAN+rVV10, 0.35 (39%) in optB88-vdW and 0.16 (18%) in RPBE. On average rev-vdW-DF2 put the 7 from the gas 0.56 eV (77%) too low, the 5 splittings on the surface 0.29 eV (31%) too low and the 3 recombinations 0.28 eV (22%) too high. In rev-vdW-DF2, 29 differences between them of over 0.2 eV (0.87 on average) were 58% off, and 86% had the right sign. So rev-vdW-DF2 missed our pass mark (0.2 eV and 25%, with differences under 50% off and 85% right in sign). RPBE met it. Trends between faces are barely tested. No measured case had a halogen, a precursor or a large ligand, or was on Mo or a silicide.", "No measured case had B, Si, P, a bare cluster or a C–C scission, and the error in an energy of formation grows with each atom.", "A random 162 steps were searched again on PET-MAD alone, about three times as hard and from another seed. In rev-vdW-DF2 its top was over 0.1 eV lower (about 14% of a typical barrier) in 24, and that much higher in 11. Only 10 of the lower ones were converged saddles that lead to the products, and those were at most 0.5 eV lower.", "As a test of the program alone, VASP made r²SCAN+rVV10 single points on the same structures for 1099 steps of smaller fragments without spin. Its barriers differed from our DFT code's by a mean 0.004 eV (0.6% of their mean size), and by at most 0.03."], "outcome": "The top is a saddle that was converged on DFT's forces, with a negative curvature along its mode. DFT relaxations from its two sides gave the structures before and after it. Those could stop at 0.05 eV/Å, so either may be a shelf and no true minimum.", "top_above_the_reactants_eV": {"rev-vdW-DF2": 0.94, "r²SCAN+rVV10": 1.0, "optB88-vdW": 0.8, "RPBE": 1.22, "range": "0.42 eV, 42% of their mean size (0.20 eV without RPBE)"}, "reaction_energy_eV": {"rev-vdW-DF2": -0.43, "r²SCAN+rVV10": -0.41, "optB88-vdW": -0.6, "RPBE": -0.1, "range": "0.50 eV, 130% of their mean size (0.19 eV without RPBE)", "signs": "agree"}, "rates": {"about": "By transition-state theory, at kT/h over the highest in free energy of the top and the two sides, with no tunnelling, diffusion or count of equivalent paths. Where two fragments meet, a constant is per site, and is to be multiplied by both coverages. The adsorbate's atoms vibrate harmonically on a rigid slab, with imaginary modes and those under 50 cm⁻¹ raised to that, which understates the entropy of what is loosely bound.", "°C": [200, 300, 400], "forward": {"rev-vdW-DF2_zero_point_change_to_the_top_eV": -0.07, "rev-vdW-DF2_prefactor_over_the_top_at_300_°C_per_s": "7.4e+12", "log10_rate_constant_per_s": {"rev-vdW-DF2": [3.6, 5.2, 6.4], "r²SCAN+rVV10": [2.9, 4.7, 6.0], "optB88-vdW": [5.1, 6.5, 7.5], "RPBE": [0.6, 2.8, 4.3], "range": [4.5, 3.7, 3.2], "range_without_RPBE": [2.2, 1.8, 1.5]}}, "backward": {"rev-vdW-DF2_zero_point_change_to_the_top_eV": -0.04, "rev-vdW-DF2_prefactor_over_the_top_at_300_°C_per_s": "1.2e+13", "log10_rate_constant_per_s": {"rev-vdW-DF2": [-1.2, 1.4, 3.1], "r²SCAN+rVV10": [-1.6, 1.0, 2.9], "optB88-vdW": [-1.4, 1.2, 3.0], "RPBE": [-0.6, 1.8, 3.6], "range": [1.0, 0.8, 0.7], "range_without_RPBE": [0.4, 0.4, 0.2]}}}, "in_rev-vdW-DF2": {"apart": {"CCN*": "C to 2 Al and 1 Sc; C to 1 Al; N to 1 Al and 1 Sc", "C2*": "C to 2 Al and 2 Sc (×2)", "N*": "N to 2 Al and 1 Sc"}, "along_the_path": {"before": {"eV_against_the_top_on_the_structures_mesh": -0.34, "parting_C2–N3_Å": 1.46, "bonded": "C to 2 Al and 2 Sc (×2); N to 2 Al and 1 Sc"}, "top": {"eV_against_the_top_on_the_structures_mesh": 0.0, "parting_C2–N3_Å": 1.9, "bonded": "C to 2 Al and 2 Sc; C to 1 Al and 2 Sc; N to 2 Al and 1 Sc"}, "after": {"eV_against_the_top_on_the_structures_mesh": -1.36, "parting_C2–N3_Å": 2.92, "bonded": "C to 2 Al and 2 Sc (×2); N to 2 Al and 1 Sc"}}, "at_the_top": {"bonds_to_the_slab_Å": {"C1–Al(s)": [2.06, 2.15], "C1–Sc(s)": [2.18, 2.67], "C2–Al(s)": [2.06], "C2–Sc(s)": [2.44, 2.55], "N3–Al(s)": [1.86, 1.87], "N3–Sc(s)": [2.06]}, "own_bonds_Å": {"C1–C2": 1.36}, "bader_charge_e": "not given, as its basins were doubtful", "work_function_eV": {"clean": 4.43, "with_it": 4.37}, "d_band_centre_of_the_bonded_atoms_when_clean_eV": 1.94, "largest_move_of_a_slab_atom_Å": 1.31, "wavenumbers_cm-1": "456i 228 245 376 406 435 566 705 1330", "structure_Å": "C1 0.00 0.00 0.25; C2 -1.09 0.81 0.35; N3 -2.45 -0.48 0.62; Sc(s) -1.26 0.12 -2.10; Sc(s) 1.57 -1.44 -0.18; Al(s) -1.17 -1.80 0.27; Al(s) 1.30 1.47 -0.39; Sc(s) -1.23 3.20 -0.14; Al(s) -3.10 1.17 0.10; Sc(s) -4.07 -1.50 -0.14"}}, "doubts": ["Some of these results are doubtful; see the notes after them."], "notes_on_the_results": {"doubts": ["C2* moves an atom of the slab by 0.87 Å, so it doesn't simply lie on the face as that was cut.", "The top moves an atom of the slab by 1.31 Å, so it doesn't simply lie on the face as that was cut."]}, "run_times": ["a search for a fragment's poses with the learned potential PET-MAD (67 atoms): 251 s on 16 vCPUs (AMD EPYC).", "a search for a step's saddles with the learned potential PET-MAD (67 atoms): 335 s on 16 vCPUs (Intel Xeon).", "rev-vdW-DF2 search for a saddle and its ends in our DFT code, with the learned potential PET-MAD choosing the steps (67 atoms): 392 s on 16 vCPUs (AMD EPYC).", "rev-vdW-DF2 relaxation of a slab in our DFT code (64 atoms): 17 s on 16 vCPUs (AMD EPYC).", "rev-vdW-DF2 single point on a slab in our DFT code, with a search for lower electronic states, 3 runs (64 to 67 atoms): 12 to 222 s each on 16 vCPUs (AMD EPYC, Intel Xeon).", "r²SCAN+rVV10 single point on a slab in our DFT code, with a search for lower electronic states, 2 runs (64 to 67 atoms): 69 to 206 s each on 16 vCPUs (AMD EPYC, Intel Xeon).", "optB88-vdW single point on a slab in our DFT code, with a search for lower electronic states, 2 runs (64 to 67 atoms): 27 to 29 s each on 16 vCPUs (AMD EPYC).", "RPBE single point on a slab in our DFT code, with a search for lower electronic states, 2 runs (64 to 67 atoms): 16 to 25 s each on 16 vCPUs (AMD EPYC).", "searches for saddles and their ends with a learned potential, and not DFT (67 atoms): 15 s on one shared H100.", "rev-vdW-DF2 force constants of an adsorbate by finite differences in our DFT code (67 atoms): 145 s on 16 vCPUs (AMD EPYC)."]}